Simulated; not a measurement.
{"material": "amorphous Zr₇₉B₁₃Si₈", "nominal_atomic_percent": {"B": 13.0, "Si": 8.0, "Zr": 79.0}, "how_its_cells_were_made": "The learned potential PET-MAD-S 1.6 cooled 6 melts of about 100 atoms (starting temperature 3700 to 4200 K) at 100 to 110 K/ps, with its pressure corrected to DFT's, to 45% of their starting temperature, and then to 300 K in a few ps. VASP, in r²SCAN at one k-point, without spin, then relaxed each glass's atoms and volume at 0 K. So fast a quench leaves more disorder than a real glass has, and the composition may really crystallise or unmix.", "cell": "Number 1 of 6. One cell's values scatter about the glass's.", "atoms_in_the_cell": {"B": 12, "Si": 8, "Zr": 77}, "structure": {"method": "A learned potential's quench, relaxed in r²SCAN by VASP.", "cubic_cell_side_angstrom": 12.563, "positions_angstrom": {"B": [[11.49, 6.23, 8.79], [2.7, 2.14, 0.15], [9.85, 3.12, 10.27], [1.94, 10.03, 0.43], [3.31, 7.35, 11.21], [4.89, 8.09, 4.12], [10.35, 7.16, 8.01], [5.31, 10.66, 1.4], [9.11, 9.56, 9.75], [2.98, 11.12, 4.47], [0.51, 0.42, 9.87], [8.02, 7.06, 0.29]], "Si": [[4.18, 7.07, 0.54], [6.68, 3.3, 3.21], [7.28, 10.62, 1.82], [1.08, 8.24, 3.02], [10.67, 4.52, 0.89], [10.83, 1.43, 2.41], [11.82, 12.27, 1.02], [1.56, 3.62, 3.47]], "Zr": [[3.96, 11.81, 6.66], [1.46, 2.5, 10.61], [0.76, 6.03, 4.89], [3.99, 2.97, 2.15], [0.14, 4.44, 7.52], [2.98, 0.92, 4.25], [10.93, 11.44, 11.08], [6.25, 8.1, 1.92], [8.5, 5.67, 2.37], [5.72, 1.83, 5.31], [3.42, 9.21, 2.18], [8.39, 9.39, 11.98], [0.24, 7.94, 7.38], [0.91, 11.32, 5.79], [5.61, 8.96, 6.4], [9.51, 4.62, 8.41], [7.23, 11.81, 6.46], [5.95, 12.51, 9.15], [7.75, 7.67, 4.67], [1.02, 1.59, 1.83], [7.9, 2.07, 7.77], [1.5, 7.33, 0.32], [3.67, 12.48, 1.22], [3.03, 6.12, 2.82], [1.33, 6.43, 9.89], [8.77, 11.8, 9.19], [8.56, 2.67, 1.38], [4.92, 2.01, 11.74], [7.36, 6.74, 7.59], [3.36, 6.55, 6.36], [0.09, 10.96, 8.58], [12.05, 9.58, 0.98], [11.1, 2.05, 12.21], [2.87, 4.38, 8.53], [9.32, 8.73, 2.28], [9.39, 9.24, 7.29], [1.29, 11.17, 2.78], [1.49, 9.31, 10.67], [6.45, 11.74, 11.99], [8.13, 1.65, 11.04], [3.45, 4.81, 11.69], [6.04, 4.79, 0.82], [11.14, 1.65, 8.98], [6.64, 9.48, 9.29], [5.62, 4.45, 6.98], [11.06, 11.57, 3.58], [11.62, 4.7, 10.72], [11.57, 6.61, 2.53], [11.29, 8.5, 9.96], [10.43, 12.23, 6.53], [4.38, 7.03, 9.1], [6.15, 4.36, 9.84], [10.66, 7.12, 12.52], [11.59, 8.97, 4.72], [3.12, 9.53, 8.24], [10.49, 3.0, 6.26], [3.06, 12.24, 9.82], [10.47, 6.31, 5.65], [1.32, 12.15, 12.02], [8.61, 4.67, 11.72], [3.05, 3.63, 5.67], [1.36, 1.31, 7.65], [6.13, 7.14, 11.29], [8.87, 7.12, 10.0], [8.47, 10.72, 4.25], [5.28, 10.76, 3.92], [5.59, 5.63, 4.14], [12.46, 1.5, 4.88], [0.85, 4.31, 0.86], [8.19, 4.37, 5.32], [4.18, 9.66, 11.78], [2.67, 8.93, 5.15], [8.82, 1.36, 4.27], [4.4, 2.03, 8.23], [11.25, 3.86, 3.48], [6.35, 0.67, 2.2], [9.19, 12.25, 1.04]]}}, "density": {"method": "The volume that VASP's r²SCAN gave after the learned potential's quench.", "known_error": "Against 31 measured amorphous metals it was 3% high on average, and its root-mean-square error in a change was 9%.", "g_per_cm3": 6.18}, "resistivity": {"method": "Calculated by the Kubo–Greenwood formula, in r²SCAN without spin, by our plane-wave PAW DFT code, at 500 eV on a shifted 3×3×3 mesh. The formula's delta function is broadened to a half-width of 0.1 eV at 1/e of its height. The conductivity is averaged over the axes. The structure is VASP's relaxed one, with no thermal motion, so the temperature enters only by the Fermi function. Spin–orbit coupling, localisation beyond the cell, and a real sample's impurities, voids and surfaces are left out.", "known_error": "It narrowly missed our bar on 93 measured amorphous metals with under 40% of Mn, Fe and Co. It was about 10% low on average, and the root-mean-square error of the logarithm was 26% (32% among films), against 53% for one constant. By a split made afterwards, the 71 that are based on transition metals give 21% against 28%, with 83% of clearly different pairs in the right order, where our bar is 85%. All ten that measure over 300 µΩ cm came out at 0.4 to 0.7 of that. Only one of the 93 held nitrogen, and none was a boride or phosphide of an early transition metal.", "at_300_k_microohm_cm": 173.0, "at_other_broadenings_microohm_cm": {"0.05 eV": 179.0, "0.2 eV": 171.0, "0.4 eV": 164.0}, "notes_on_the_results": {"cautions": ["Among the checked alloys that were calculated at 100 to 200 µΩ cm, one constant did as well as this method (22%), so a small difference from another such alloy may not be real."]}}, "density_of_states": {"method": "Our sums over the same levels, in r²SCAN without spin, by our plane-wave PAW DFT code, each broadened by exp(−x²/s²) with s = 0.15 eV, and counting both spins.", "known_error": "It wasn't checked against measurements. A measured Sommerfeld coefficient is larger than the bare one, by the electrons' coupling to vibrations and spins.", "at_the_fermi_level_per_ev_and_atom": 0.93}, "run_times": ["r²SCAN ground state and Kubo–Greenwood sums in our DFT code (97 atoms): 288 s on 16 vCPUs (AMD EPYC)."]}